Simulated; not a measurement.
{"material": "amorphous SiO₂/largely crystalline HfO₂ with an oxide layer of In, at 3.6×10¹⁴ cations/cm²", "family": "thinner and thicker dipole layers between amorphous silica and largely crystalline hafnia", "design": {"dopant": "In", "codopant": null, "share": 50, "cations": 4}, "added_cations_1e14_per_cm2": {"In": 3.63}, "method": "Learned potentials made this structure. NEP89 quenched the two films, and PET-MAD relaxed them, and then, with every mass set to 25 u, melted the middle of the stack at 5000 K, held it at 3200 K for 4.5 ps, cooled it to 1400 K in 9 ps and then to 100 K, and relaxed it. r²SCAN at 500 eV (PAW, Γ point, dipole correction) then relaxed it for up to 12 steps, towards 0.12 eV/Å. Atoms tagged 0 stayed where the potentials put them, and those tagged 2 moved as one body. The undoped stacks' and crystalline oxides' values were calculated beforehand in the DFT code, with the same PAW files. A threshold shift is the vacuum step of a blank, which is the same stack with a layer of HfO₂, less this stack's. The blank's layer has as many cations as this one. What HSE06 adds to the blank is taken from a blank with eight. No cell was tested for whether bonds still join the silica to the hafnia.", "check_against_measurements": "At this dose the method failed its check. With La, Al and Y, mean shifts from the blank were 0.165 V off, where predicting no shift gives 0.166, though the three came out in the measured order. From the stack with no layer, which wasn't the check's zero, they were 0.05 V off. The measured values were interpolated or scaled from other doses, and the other elements and quantities are unchecked at this one. No measured shift was compared for In.", "limits": "There is no silicon channel, gate metal or fixed charge, and the layer was put at the interface by hand. The potentials have no explicit long-range electrostatics. PET-MAD's energies favour large dipoles more than r²SCAN's do, so it probably exaggerates differences between layers. The slab's free faces can set its gap. The melt's height is fixed by an assumed volume for each oxide, which the added thickness mostly repeats.", "note": "This is one small glass. Its step scatters from glass to glass by 0.6 to 1.2 V, depending on the layer, so only the mean of many is a prediction. A state's shares are as the DFT code divides it among the atoms, and another division would give other shares.", "zero_of_the_shifts": "The blank only adds HfO₂ to HfO₂, which should shift nothing, yet its vacuum step lies 0.21 ± 0.05 V from that of the stack with no layer, for an unknown cause. So the zero of these shifts is unsure by about that much, and those from the blank were mostly more negative than the measured ones. This layer's mean shift is negative from the blank and positive from the stack with no layer, so the calculation doesn't show which way it moves a threshold.", "threshold_shift_of_all_cells_V": {"mean": -0.152, "standard_error": 0.062, "cells": 127, "mean_from_the_stack_with_no_layer": 0.06}, "r2SCAN": {"vacuum_step_hafnia_less_silica_eV": -1.569, "slab_gap_eV": 3.592, "highest_filled_state_shares": {"O": 0.95, "Si": 0.02, "Hf": 0.03, "In": 0.0}, "lowest_empty_state_shares": {"O": 0.55, "Si": 0.05, "Hf": 0.06, "In": 0.33}, "threshold_shift_V": 0.321, "largest_force_left_eV_per_angstrom": 0.102, "dopants": {"In": {"effective_coordination_number": 4.74, "oxygen_bond_angstrom": 2.136, "share_of_its_oxygens_on_Si": 0.8, "share_of_its_oxygens_on_Hf": 0.47}}, "Si_O_Si_bridges": 39, "oxygens_on_one_Si": 18, "O_O_bonds": 0}, "structure_from_the_learned_potentials": {"cell_angstrom": [10.5, 10.5, 28.0], "elements": "O O O O O O O O O O Si O O Si O Si O Si Si Si O O Si O Si Si O O O O O O O O O Si Si Si Si O O O O Si Si Si Si O O O O O O Si O Si Si Si O Si Si O O O Si O O O O O O O Hf O O Hf O O O Hf Hf O Hf O Hf Hf Hf Hf O Hf O O Hf O O O Hf Hf Hf O O O O O O O O O O O O Hf Hf O Hf Hf O O O Hf O O Hf O O O O O Hf O O O O O O Hf O O Hf O O O O Hf O O O O O In In In O In", "tags": "0000001010011001100101110011100000010111111100110101001010111010101111111112112222111122112121221122222111122212112212111111212121221221221122221111111111", "positions_angstrom": [[5.554, 1.892, 6.332], [6.562, 4.452, 5.823], [10.26, 9.547, 7.769], [0.335, 1.472, 8.888], [4.855, 10.169, 7.696], [3.696, 0.195, 5.355], [3.654, 1.286, 13.952], [0.95, 10.071, 5.442], [8.192, 5.901, 15.306], [6.982, 8.707, 7.797], [5.445, 3.518, 6.626], [6.462, 5.574, 10.316], [2.361, 10.419, 12.18], [2.313, 3.588, 6.259], [0.058, 5.784, 8.034], [3.338, 7.665, 9.602], [1.056, 1.284, 15.513], [0.138, 5.9, 6.42], [1.889, 1.726, 8.491], [5.903, 5.073, 11.796], [4.656, 7.613, 8.601], [1.866, 7.159, 9.13], [9.158, 4.612, 15.005], [7.941, 3.484, 9.562], [2.177, 0.62, 5.815], [10.296, 10.442, 9.097], [4.86, 3.315, 15.246], [9.408, 2.432, 11.334], [3.084, 9.287, 16.795], [8.821, 9.131, 5.738], [3.919, 3.954, 6.168], [5.776, 3.847, 8.216], [0.394, 7.495, 6.07], [2.238, 0.575, 7.424], [6.264, 9.827, 5.556], [6.349, 10.456, 11.335], [7.304, 8.705, 6.183], [2.251, 10.353, 10.585], [0.845, 5.888, 9.489], [9.979, 4.78, 13.603], [8.794, 0.479, 9.554], [7.18, 4.35, 12.492], [4.916, 0.27, 11.974], [3.146, 5.275, 11.283], [7.601, 5.665, 6.266], [6.919, 4.729, 9.02], [3.75, 10.47, 13.034], [5.476, 6.089, 13.014], [7.612, 5.646, 7.888], [3.729, 6.76, 10.886], [9.173, 5.46, 5.819], [6.893, 1.405, 10.845], [2.057, 3.175, 7.807], [10.387, 9.056, 6.226], [0.744, 9.819, 10.236], [5.102, 0.3, 6.212], [10.178, 0.507, 15.548], [5.566, 8.991, 8.562], [2.012, 4.857, 10.187], [8.319, 1.928, 10.271], [3.524, 2.412, 15.031], [7.103, 7.134, 5.729], [4.467, 4.319, 11.407], [1.957, 2.213, 5.393], [8.086, 9.685, 13.987], [1.336, 4.87, 5.909], [6.063, 9.45, 10.068], [9.218, 0.388, 14.259], [2.573, 5.599, 12.783], [10.176, 5.861, 10.591], [2.654, 1.278, 9.864], [4.014, 9.139, 13.854], [4.873, 3.094, 17.464], [9.564, 1.454, 16.844], [8.341, 6.847, 19.091], [1.326, 7.204, 21.112], [1.039, 4.352, 18.498], [6.487, 1.692, 17.151], [8.326, 5.838, 22.588], [10.076, 4.538, 22.217], [4.828, 1.954, 21.115], [4.828, 5.835, 22.584], [10.025, 5.732, 18.534], [8.36, 1.663, 19.017], [1.354, 2.901, 16.897], [8.416, 7.96, 16.085], [6.574, 9.787, 22.214], [6.579, 4.542, 22.215], [6.451, 4.375, 16.95], [6.682, 0.258, 18.571], [6.574, 8.315, 20.822], [1.268, 6.918, 18.977], [1.325, 1.953, 21.116], [8.308, 9.634, 18.264], [1.325, 8.644, 22.637], [8.324, 0.585, 22.592], [4.714, 7.929, 17.117], [10.006, 0.174, 18.495], [10.074, 9.789, 22.215], [3.077, 3.064, 20.831], [10.076, 3.065, 20.829], [8.323, 8.644, 22.634], [4.829, 3.395, 22.642], [3.248, 9.22, 9.998], [1.384, 1.626, 18.561], [4.924, 7.011, 18.944], [3.049, 3.982, 17.214], [4.822, 0.585, 22.587], [10.076, 8.314, 20.825], [3.076, 8.316, 20.825], [8.192, 3.343, 15.197], [8.325, 7.203, 21.11], [2.904, 5.392, 18.632], [6.733, 7.313, 17.114], [4.825, 7.203, 21.11], [3.077, 4.538, 22.217], [8.465, 4.404, 18.408], [1.327, 5.834, 22.586], [10.083, 7.047, 16.97], [6.65, 5.776, 18.522], [10.402, 4.359, 16.103], [1.781, 7.158, 15.039], [1.412, 8.058, 17.037], [4.877, 6.68, 15.485], [8.327, 3.396, 22.642], [5.029, 9.697, 18.26], [10.073, 5.786, 20.63], [2.229, 3.403, 14.906], [8.326, 1.952, 21.117], [4.659, 1.667, 18.971], [1.325, 3.392, 22.645], [3.068, 0.537, 20.631], [3.378, 1.67, 16.588], [3.076, 5.788, 20.631], [10.072, 0.536, 20.632], [3.085, 0.253, 18.248], [4.825, 8.643, 22.638], [6.573, 0.537, 20.631], [8.073, 2.882, 17.182], [3.016, 6.796, 17.266], [1.323, 0.584, 22.589], [6.578, 5.787, 20.627], [6.579, 3.066, 20.828], [3.074, 9.79, 22.215], [1.269, 9.601, 18.532], [10.255, 9.56, 16.364], [7.258, 9.569, 15.415], [7.321, 9.898, 12.559], [4.849, 4.507, 18.888], [9.144, 4.421, 11.636], [3.696, 7.175, 13.842], [1.363, 5.254, 14.434], [8.85, 8.25, 14.14], [6.162, 5.11, 14.856]]}, "structure_after_r2SCAN": {"cell_angstrom": [10.5, 10.5, 28.0], "elements": "O O O O O O O O O O Si O O Si O Si O Si Si Si O O Si O Si Si O O O O O O O O O Si Si Si Si O O O O Si Si Si Si O O O O O O Si O Si Si Si O Si Si O O O Si O O O O O O O Hf O O Hf O O O Hf Hf O Hf O Hf Hf Hf Hf O Hf O O Hf O O O Hf Hf Hf O O O O O O O O O O O O Hf Hf O Hf Hf O O O Hf O O Hf O O O O O Hf O O O O O O Hf O O Hf O O O O Hf O O O O O In In In O In", "tags": "0000001010011001100101110011100000010111111100110101001010111010101111111112112222111122112121221122222111122212112212111111212121221221221122221111111111", "positions_angstrom": [[5.554, 1.892, 6.332], [6.562, 4.452, 5.823], [10.26, 9.547, 7.769], [0.335, 1.472, 8.888], [4.855, 10.169, 7.696], [3.696, 0.195, 5.355], [3.587, 1.288, 13.835], [0.95, 10.071, 5.442], [8.036, 5.903, 15.211], [6.982, 8.707, 7.797], [5.445, 3.518, 6.626], [6.456, 5.619, 10.275], [2.301, 10.34, 12.165], [2.313, 3.588, 6.259], [0.058, 5.784, 8.034], [3.321, 7.673, 9.572], [0.951, 1.247, 15.388], [0.138, 5.9, 6.42], [1.889, 1.726, 8.491], [5.864, 5.079, 11.716], [4.656, 7.613, 8.601], [1.851, 7.172, 9.102], [9.018, 4.636, 14.892], [7.945, 3.505, 9.573], [2.177, 0.62, 5.815], [10.296, 10.442, 9.097], [4.689, 3.342, 15.086], [9.371, 2.417, 11.345], [2.909, 9.294, 16.589], [8.821, 9.131, 5.738], [3.919, 3.954, 6.168], [5.776, 3.847, 8.216], [0.394, 7.495, 6.07], [2.238, 0.575, 7.424], [6.264, 9.827, 5.556], [6.274, 10.492, 11.27], [7.304, 8.705, 6.183], [2.233, 10.337, 10.568], [0.837, 5.902, 9.471], [9.865, 4.818, 13.511], [8.792, 0.48, 9.551], [7.113, 4.342, 12.434], [4.821, 0.296, 11.861], [3.119, 5.244, 11.205], [7.601, 5.665, 6.266], [6.919, 4.729, 9.02], [3.713, 10.451, 12.965], [5.412, 6.115, 12.894], [7.612, 5.646, 7.888], [3.666, 6.766, 10.873], [9.173, 5.46, 5.819], [6.84, 1.426, 10.772], [2.057, 3.175, 7.807], [10.387, 9.056, 6.226], [0.733, 9.8, 10.221], [5.102, 0.3, 6.212], [10.054, 0.513, 15.375], [5.566, 8.991, 8.562], [2.001, 4.842, 10.098], [8.302, 1.915, 10.266], [3.363, 2.426, 14.877], [7.103, 7.134, 5.729], [4.453, 4.31, 11.286], [1.957, 2.213, 5.393], [7.955, 9.706, 13.897], [1.336, 4.87, 5.909], [6.05, 9.441, 10.049], [9.112, 0.392, 14.085], [2.542, 5.515, 12.706], [10.187, 5.87, 10.592], [2.637, 1.272, 9.872], [4.046, 9.13, 13.785], [4.708, 3.075, 17.292], [9.413, 1.449, 16.65], [8.18, 6.817, 18.862], [1.144, 7.15, 20.896], [0.895, 4.321, 18.359], [6.317, 1.68, 16.962], [8.144, 5.785, 22.372], [9.895, 4.485, 22.0], [4.647, 1.901, 20.899], [4.647, 5.782, 22.368], [9.871, 5.684, 18.314], [8.186, 1.605, 18.804], [1.188, 2.894, 16.747], [8.243, 7.998, 16.006], [6.393, 9.734, 21.998], [6.397, 4.489, 21.999], [6.298, 4.347, 16.779], [6.506, 0.219, 18.343], [6.393, 8.262, 20.606], [1.089, 6.889, 18.772], [1.144, 1.9, 20.9], [8.138, 9.587, 18.023], [1.143, 8.59, 22.421], [8.142, 0.532, 22.375], [4.52, 7.915, 16.905], [9.844, 0.138, 18.291], [9.892, 9.736, 21.999], [2.895, 3.011, 20.614], [9.895, 3.012, 20.612], [8.141, 8.591, 22.418], [4.648, 3.342, 22.425], [3.243, 9.224, 9.971], [1.206, 1.599, 18.392], [4.712, 6.966, 18.729], [2.881, 3.98, 17.026], [4.641, 0.532, 22.371], [9.895, 8.261, 20.609], [2.894, 8.263, 20.609], [8.076, 3.343, 15.043], [8.144, 7.15, 20.893], [2.752, 5.389, 18.423], [6.533, 7.33, 16.95], [4.644, 7.15, 20.894], [2.896, 4.485, 22.001], [8.296, 4.367, 18.246], [1.145, 5.781, 22.369], [9.934, 7.048, 16.776], [6.477, 5.762, 18.317], [10.248, 4.386, 16.012], [1.653, 7.207, 14.819], [1.242, 8.055, 16.826], [4.706, 6.621, 15.329], [8.145, 3.342, 22.425], [4.849, 9.668, 18.07], [9.892, 5.733, 20.413], [2.044, 3.379, 14.738], [8.145, 1.899, 20.9], [4.494, 1.63, 18.775], [1.144, 3.339, 22.428], [2.887, 0.484, 20.414], [3.229, 1.675, 16.423], [2.894, 5.734, 20.414], [9.89, 0.483, 20.415], [2.914, 0.228, 18.054], [4.644, 8.59, 22.422], [6.392, 0.484, 20.414], [7.909, 2.856, 17.007], [2.824, 6.79, 17.053], [1.141, 0.531, 22.373], [6.396, 5.734, 20.411], [6.397, 3.012, 20.611], [2.893, 9.737, 21.999], [1.107, 9.576, 18.345], [10.103, 9.572, 16.202], [7.128, 9.654, 15.323], [7.205, 9.906, 12.478], [4.682, 4.478, 18.704], [9.083, 4.421, 11.554], [3.606, 7.181, 13.655], [1.251, 5.274, 14.306], [8.672, 8.254, 14.061], [6.04, 5.085, 14.71]]}, "run_times": ["melt and quench of 2 cells with the learned potential PET-MAD, 64 runs (154 atoms): 1,990 to 5,156 s each on 4 vCPUs (AMD EPYC, Intel Xeon).", "r²SCAN relaxation, 127 runs (154 atoms): 94 to 569 s each on 16 vCPUs (AMD EPYC, Intel Xeon).", "HSE06 single point, 4 runs (154 atoms): 332 to 412 s each on 16 vCPUs (AMD EPYC)."]}